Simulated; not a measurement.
{"material": "amorphous W₇₇N₁₈Si₅", "nominal_atomic_percent": {"N": 18.0, "Si": 5.0, "W": 77.0}, "how_its_cells_were_made": "The learned potential PET-MAD-S 1.6 cooled 6 melts of about 100 atoms (starting temperature 4400 to 4500 K) at 97 to 300 K/ps, with its pressure corrected to DFT's, to 45% of their starting temperature, and then to 300 K in a few ps. VASP, in r²SCAN at one k-point, without spin, then relaxed each glass's atoms and volume at 0 K. Springs keep nitrogen atoms from pairing while a cell is hot, so a real melt might lose that nitrogen as gas. So fast a quench leaves more disorder than a real glass has, and the composition may really crystallise or unmix. A quench can leave far fewer Si–N bonds than a sputtered film has.", "cells": 6, "density": {"method": "The volume that VASP's r²SCAN gave after the learned potential's quench.", "known_error": "Against 31 measured amorphous metals it was 3% high on average, and its root-mean-square error in a change was 9%.", "g_per_cm3": 16.6}, "resistivity": {"method": "Calculated by the Kubo–Greenwood formula, in r²SCAN without spin, by our plane-wave PAW DFT code, at 500 eV on a shifted 3×3×3 mesh. The formula's delta function is broadened to a half-width of 0.1 eV at 1/e of its height. The cells' conductivities are averaged over the axes and then over the cells. The structure is VASP's relaxed one, with no thermal motion, so the temperature enters only by the Fermi function. Spin–orbit coupling, localisation beyond the cell, and a real sample's impurities, voids and surfaces are left out.", "known_error": "It narrowly missed our bar on 93 measured amorphous metals with under 40% of Mn, Fe and Co. It was about 10% low on average, and the root-mean-square error of the logarithm was 26% (32% among films), against 53% for one constant. By a split made afterwards, the 71 that are based on transition metals give 21% against 28%, with 83% of clearly different pairs in the right order, where our bar is 85%. All ten that measure over 300 µΩ cm came out at 0.4 to 0.7 of that. Only one of the 93 held nitrogen, and none was a boride or phosphide of an early transition metal.", "numerical_tests": "In tests on other cells, a 4×4×4 mesh moved seven resistivities by −2 to +7%. In PBEsol, 200 atoms moved three glasses' by about 1%, and raised a better conductor's by 19%. Our own sum on VASP's matrix elements agreed within 3% in three cells, in r²SCAN and PBEsol.", "cautions": ["Some of these results are doubtful; see the notes after them."], "at_300_k_microohm_cm": 170.0, "its_standard_error_over_the_cells": 4.0, "by_cell_microohm_cm": {"1": 159.0, "2": 159.0, "3": 166.0, "4": 174.0, "5": 180.0, "6": 185.0}, "at_other_broadenings_microohm_cm": {"0.05 eV": 177.0, "0.2 eV": 169.0, "0.4 eV": 162.0}, "notes_on_the_results": {"cautions": ["In cell 6, Bragg reflections are stronger than in most of our glasses, and such partial order can lower the resistivity.", "In cells 1, 5 and 6, the program found no broadening at which the conductivity is level at 300 K.", "Among the checked alloys that were calculated at 100 to 200 µΩ cm, one constant did as well as this method (22%), so a small difference from another such alloy may not be real."]}}, "thermal_conductivity": {"method": "The electrons' part is from the same Kubo–Greenwood sums, in r²SCAN without spin, by our plane-wave PAW DFT code. The vibrations' part is by the harmonic theory of Allen and Feldman, in r²SCAN without spin, by our plane-wave PAW DFT code. That relaxed the atoms of cells 1 and 2 again, and found the force constants by perturbation theory, at 500 eV and Γ with the levels smeared by 0.2 eV. They were interpolated to 4×4×4 wavevectors, and the theory's delta function was given a standard deviation of 0.52 meV. The structure is frozen at every temperature. Anharmonicity and the long free paths of sound waves are left out.", "known_error": "It failed our check on 17 totals from laboratories, with a root-mean-square error of the logarithm of 44%, against 42% for a guess from one resistivity for all. Without one paper's three Fe–Sn films, whose values are indirect, those are 27 and 39%. By a split made afterwards, the seven non-magnetic ones, all bulk glasses of Zr or Pd, give 9 and 15%, but are too few to judge by. The electrons' part has the resistivity's error. In five non-magnetic glasses the vibrations' part was 0.4 to 0.8 of what the measured total leaves after the Wiedemann–Franz law. Only room temperature was compared.", "total_at_300_k_w_per_m_k": 4.84, "electrons_part_at_300_k_w_per_m_k": 4.29, "their_lorenz_number_v2_per_k2": 2.43e-08, "vibrations_part_at_300_k_w_per_m_k": 0.55, "total_by_temperature_w_per_m_k": {"100 K": 1.89, "150 K": 2.66, "200 K": 3.4, "250 K": 4.12, "300 K": 4.84, "400 K": 6.26, "500 K": 7.69, "600 K": 9.15}}, "thermopower": {"method": "The same Kubo–Greenwood sums, in r²SCAN without spin, by our plane-wave PAW DFT code.", "known_error": "It isn't converged in the mesh or the broadening, and halving or doubling that flipped its sign in about a third of 270 alloys. In three papers' nine glasses, eight of them based on Ca or Ga, its sign was right, and its root-mean-square error was 4 µV/K, against 6 for guessing zero. It didn't follow their changes with composition.", "at_300_k_microvolt_per_k": -3.2, "its_standard_error_over_the_cells": 2.0, "at_other_broadenings_microvolt_per_k": {"0.05 eV": -6.3, "0.2 eV": -1.0}}, "density_of_states": {"method": "Our sums over the same levels, in r²SCAN without spin, by our plane-wave PAW DFT code, each broadened by exp(−x²/s²) with s = 0.15 eV, and counting both spins.", "known_error": "It wasn't checked against measurements. A measured Sommerfeld coefficient is larger than the bare one, by the electrons' coupling to vibrations and spins.", "at_the_fermi_level_per_ev_and_atom": 0.52, "bare_sommerfeld_coefficient_mj_per_k2_and_mole_of_atoms": 1.2, "by_depth_below_the_fermi_level_per_ev_and_atom": {"0.5 eV": 0.59, "1 eV": 0.67, "1.5 eV": 0.74, "2 eV": 0.81, "2.5 eV": 0.9, "3 eV": 0.93, "3.5 eV": 0.86, "4 eV": 0.75, "4.5 eV": 0.64, "5 eV": 0.56, "5.5 eV": 0.48, "6 eV": 0.38, "6.5 eV": 0.39, "7 eV": 0.46, "7.5 eV": 0.45, "8 eV": 0.41}}, "thermodynamics": {"method": "Our harmonic sums over the modes of cells 1 and 2, in r²SCAN without spin, by our plane-wave PAW DFT code, at constant volume and with no part for electrons or spins.", "known_error": "They weren't checked against measurements. They leave out anharmonicity, expansion, the glass transition and the configurational entropy.", "heat_capacity_j_per_g_k": {"100 K": 0.0991, "150 K": 0.123, "200 K": 0.137, "250 K": 0.146, "300 K": 0.152, "400 K": 0.16, "500 K": 0.163, "600 K": 0.166}, "vibrational_entropy_at_300_k_j_per_k_and_mole_of_atoms": 31.5, "zero_point_energy_mev_per_atom": 40.4}, "notes_on_the_results": {"remarks": ["1 of the 6 melts showed Bragg peaks at first, and ended amorphous only when cooled again, faster."]}, "run_times": ["r²SCAN ground state and Kubo–Greenwood sums in our DFT code, 6 runs (100 atoms): 184 to 239 s each on 16 vCPUs (AMD EPYC).", "r²SCAN relaxation, perturbation theory and Allen–Feldman sums in our DFT code, 2 runs (100 atoms): 626 to 686 s each on 16 vCPUs (AMD EPYC)."]}